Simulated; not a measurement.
{"formula": "Ni2GaSbO6", "space_group": "R3", "property": "surface energy and band edges", "of": {"face": "(0 1 -1 2)", "terminations": ["2 O, with 2 Ni at 0.38 Å beneath it as cut", "2 O, with GaSb at 0.34 Å beneath it as cut"]}, "method": {"name": "r²SCAN+U (U = 2.4 eV on Ni) on a slab", "program": "dft"}, "notes": ["The cut breaks 7.2 Ni–O (2.03 to 2.05 Å), 3.6 Ga–O (1.93 Å) and 3.6 Sb–O (1.96 Å) bonds per nm², for the two new faces together.", "The slab's two sides differ, so its energy and stress are their means, and any pair of numbers is in the order of the terminations.", "With a U, the d or f electrons at a face may have several states, and no other was sought.", "The slab is bare and stoichiometric. A learned potential (PET-OMat) chose its cut.", "The values leave out spin–orbit coupling.", "The remaining notes are on the crystal's structure and ground state.", "In our tests on oxides of divalent Mn or Ni, the gap in r²SCAN with a U was mostly too narrow, by up to 1.8 eV.", "r²SCAN+U can choose the wrong magnetic order, or give one to a crystal that really has none."], "caution": "Some of these results are doubtful; see the notes after them.", "values": {"mean_surface_energy_J_per_m2": null, "ionisation_energy_eV": null, "electron_affinity_eV": null}, "structure": {"cell": {"a": 5.109, "c": 13.673}, "sites": [["Ni", "3a", 0, 0, 0], ["Ni", "3a", 0, 0, 0.4968], ["Ga", "3a", 0, 0, 0.2068], ["Sb", "3a", 0, 0, 0.7008], ["O", "9b", 0.0399, 0.6829, 0.2695], ["O", "9b", 0.0403, 0.3559, 0.7695]], "relaxed_in": "r²SCAN+U (U = 2.4 eV on Ni)", "starting_structure": "a calculated one from the Alexandria database", "slab": {"atoms": 50, "thickness_A": 18.6, "surface_cell": {"a": 5.11, "b": 5.43, "gamma": 90.0}}}, "ground_state": {"method": "r²SCAN+U", "program": "dft", "energy_above_hull_meV_per_atom": 34, "magnetic_order": "ferrimagnetic"}, "notes_on_the_results": {"notes": ["As cut, the slab has an electric field inside, from a polar cut or from charge that passes between its sides, and it wasn't relaxed. Another termination of this face needn't have one. Such a field tilts a slab's levels, and makes its energy depend on its thickness. So its figures are unreliable, and none is given as a value.", "The remaining notes are on the crystal's structure and ground state.", "Its opposed Ni moments are equal, as in an antiferromagnet, and it counts as ferrimagnetic only because no symmetry relates their sites."], "on_the_method": {"known_error": "None applies, since it gives no value."}}, "run_times": {"this_property": ["The learned potential PET-OMat, first guess at the structure, which DFT may not use (10 atoms): 12 s on 4 vCPUs (Intel Xeon).", "The learned potential PET-OMat, screening and relaxations of candidate slabs, 6 runs (at most 96 atoms): from 50 s (1 face) to 3.0 min (14 faces) on 16 vCPUs, summing to 9.5 min.", "r²SCAN+U single point, 22 runs (spin-polarised): from 14 s (10 atoms, 336 k-points) to 12 min (90 atoms, 55 k-points, cell with vacuum) on 16 vCPUs, summing to 71 min.", "r²SCAN+U single point, 6 runs (10 atoms, spin-polarised): from 20 s (108 k-points) to 40 s (132 k-points) on 4 vCPUs (Intel Xeon), summing to 3.0 min.", "r²SCAN+U relaxation in a fixed cell, 2 runs (spin-polarised, cell with vacuum, 5 steps): 1.8 min (60 atoms, 15 k-points) and 1.9 min (40 atoms, 9 k-points) on 16 vCPUs.", "r²SCAN+U single point with band energies (60 atoms, 24 k-points, bands at 29 k-points, spin-polarised, cell with vacuum): 3.2 min on 16 vCPUs (AMD EPYC).", "r²SCAN+U single point with band energies (10 atoms, 4×4×4 k-mesh, bands at 1 k-point, spin-polarised): 12 s on 4 vCPUs (Intel Xeon).", "HSE06 single point with band energies (10 atoms, 4×4×4 k-mesh, bands at 1 k-point, spin-polarised): 34 s on 16 vCPUs (AMD EPYC).", "HSE06 single point (40 atoms, 9 k-points, spin-polarised, cell with vacuum): 3.9 min on 16 vCPUs (AMD EPYC).", "Together these used 25 vCPU-hours.", "These runs were for 7 cuts of its faces together."]}}